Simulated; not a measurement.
{"formula": "Ra2HfSnO6", "space_group": "Fm-3m", "property": "refractive index and optical absorption", "method": {"name": "r²SCAN by independent particles, moved to HSE06's gap, without excitons, local fields, phonons or spin–orbit coupling", "program": "dft", "known_error": "In our tests on 54 crystals with direct gaps over 1.2 eV, it missed the refractive index measured below the gap by 3% on average, while Abbe numbers were about a quarter too high, and absorption near the edge was often only half the measured."}, "notes": ["The remaining notes are on the crystal's structure and ground state.", "Nearly all the compounds of Ra from which the hull is built are copies of like elements' compounds, so a missing competing phase is likelier than usual.", "The gap in r²SCAN is typically 20 to 30% too narrow, by our tests."], "structure": {"cell": {"a": 8.394}, "sites": [["Ra", "8c", 0.25, 0.25, 0.25], ["Hf", "4a", 0, 0, 0], ["Sn", "4b", 0.5, 0.5, 0.5], ["O", "24e", 0.2502, 0, 0]], "relaxed_in": "r²SCAN", "starting_structure": "a guess, made by putting other elements into another crystal's structure, with its cell estimated from like compounds, by learned potentials and a fit to DFT's volumes"}, "values": {"refractive_index_at_long_wavelengths": 2.01, "electronic_permittivity": 4.05, "refractive_index_at_589_nm": 2.05, "abbe_number": 45, "onset_of_direct_absorption_at_1_per_μm_eV": 5.55, "onset_above_band_gap_eV": 0.19, "onset_of_direct_absorption_at_10_per_μm_eV": 6.23, "direct_absorption_at_589_nm_per_μm": 0, "efficiency_of_an_ideal_solar_cell_0.5_μm_thick_by_direct_absorption_percent": 0.0}, "ground_state": {"method": "r²SCAN", "program": "dft", "energy_above_hull_meV_per_atom": 0, "magnetic_order": "none"}, "notes_on_the_results": {"notes": ["Every transition is moved up by 0.97 eV, which makes the least direct gap 5.36 eV, as in HSE06. That is also its band gap.", "The transition across r²SCAN's least direct gap, at Γ, is forbidden or nearly so: its Kane energy 2|p|²/m is under 0.01 eV. The first transition at that point whose mean Kane energy is 1 eV or more lies 0.18 eV higher.", "Up to 12 eV, the mean ε₂, smoothed by 0.1 eV, has peaks of 4.4 at 7.2 eV, 6.6 at 7.8 eV, 5.2 at 10.0 eV and 4.6 at 11.5 eV.", "The onsets share the error of HSE06's gap. In our tests on crystals other than halides to which it gave 4 to 6 eV, HSE06 missed 14 measured band gaps by 0.4 eV on average, nearly always too narrow, and 28 edges of absorption by as much, either way."]}, "run_times": {"this_property": ["HSE06 single point with band energies (10 atoms, 4×4×4 k-mesh, bands at 1 k-point): 19 s on 16 vCPUs (Intel Xeon).", "r²SCAN single point with independent-particle optics, 2 runs (10 atoms, 5×5×5 k-mesh): 13 s (1 k-point for the optics, 34 empty bands) and 35 s (47 empty bands, k·p interpolation between the k-points) on 4 vCPUs.", "Together these used 8.3 vCPU-minutes."]}}